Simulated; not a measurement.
{"formula": "GaAl4Sb5", "space_group": "Imm2", "property": "surface energy and band edges", "of": {"face": "(0 1 1)", "terminations": ["Sb, with Al at 0.90 Å, Sb at 1.20 Å, Al at 2.08 Å, Sb at 2.38 Å, Al at 3.27 Å, Sb at 3.56 Å and Ga at 4.45 Å beneath it as cut", "Al, with Sb at 0.88 Å and Ga at 1.18 Å beneath it as cut"]}, "method": {"name": "r²SCAN+rVV10 on a slab", "program": "dft"}, "notes": ["The cut breaks 6.1 Al–Sb (2.66 to 2.67 Å) and 4.1 Ga–Sb (2.65 Å) bonds per nm², for the two new faces together.", "The slab's two sides differ, so its energy and stress are their means, and any pair of numbers is in the order of the terminations.", "The slab is bare and stoichiometric. A learned potential (PET-OMat) chose its cut.", "The values leave out spin–orbit coupling.", "The remaining notes are on the crystal's structure and ground state.", "The gap in r²SCAN+rVV10 is typically 20 to 30% too narrow, by our tests.", "With spin–orbit coupling a gap in r²SCAN+rVV10 is usually too narrow, so it needn't be nearer the real one than the gap without."], "caution": "Some of these results are doubtful; see the notes after them.", "values": {"mean_surface_energy_J_per_m2": null, "ionisation_energy_eV": null, "electron_affinity_eV": null}, "structure": {"cell": {"a": 4.35, "b": 21.729, "c": 6.142}, "sites": [["Ga", "2a", 0, 0, 0], ["Al", "4d", 0, 0.1996, 0.0005], ["Al", "4d", 0, 0.4004, 0.0001], ["Sb", "2b", 0, 0.5, 0.7476], ["Sb", "4d", 0, 0.0994, 0.7503], ["Sb", "4d", 0, 0.2999, 0.7506]], "relaxed_in": "r²SCAN+rVV10", "starting_structure": "a calculated one from the Materials Project", "slab": {"atoms": 80, "thickness_A": 23.6, "surface_cell": {"a": 8.7, "b": 11.5, "gamma": 79.1}}}, "ground_state": {"method": "r²SCAN+rVV10", "program": "dft", "energy_above_hull_meV_per_atom": 1, "magnetic_order": "none"}, "notes_on_the_results": {"notes": ["As cut, the slab has an electric field inside, from a polar cut or from charge that passes between its sides, and it wasn't relaxed. Another termination of this face needn't have one. Such a field tilts a slab's levels, and makes its energy depend on its thickness. So its figures are unreliable, and none is given as a value."], "on_the_method": {"known_error": "None applies, since it gives no value."}}, "run_times": {"this_property": ["The learned potential PET-OMat, first guess at the structure, which DFT may not use (10 atoms): 8 s on 4 vCPUs (Intel Xeon).", "The learned potential PET-OMat, screening and relaxations of candidate slabs, 3 runs (at most 128 atoms): from 67 s (1 face) to 3.6 min (14 faces) on 16 vCPUs, summing to 6.5 min.", "r²SCAN+rVV10 single point (20 atoms, 20 k-points, cell with vacuum): 13 s on 16 vCPUs (AMD EPYC).", "r²SCAN+rVV10 single point, 6 runs: from 10 s (10 atoms, 60 k-points) to 61 s (20 atoms, 35 k-points, cell with vacuum) on 4 vCPUs, summing to 2.5 min.", "r²SCAN+rVV10 relaxation in a fixed cell, 3 runs (cell with vacuum, 4 steps): from 22 s (10 atoms, 12 k-points) to 67 s (20 atoms, 24 k-points) on 4 vCPUs (Intel Xeon 6975P-C), summing to 1.9 min.", "r²SCAN+rVV10 single point with band energies, 2 runs: 14 s (10 atoms, 64 k-points, bands at 1 k-point) and 82 s (20 atoms, 35 k-points, bands at 26 k-points, cell with vacuum) on 4 vCPUs (Intel Xeon 6975P-C).", "r²SCAN+rVV10 single point with band energies, 3 runs (cell with vacuum): from 33 s (20 atoms, 35 k-points, bands at 26 k-points) to 17 min (80 atoms, 35 k-points, bands at 17 k-points) on 16 vCPUs (Intel Xeon), summing to 24 min.", "HSE06 single point with band energies (10 atoms, 64 k-points, bands at 5 k-points): 39 s on 16 vCPUs (AMD EPYC).", "r²SCAN+rVV10 single point, 4 runs (10 atoms): from 12 s (12 k-points, cell with vacuum) to 64 s (120 k-points) on 4 vCPUs (Intel Xeon), summing to 1.9 min.", "r²SCAN+rVV10 single point, 25 runs: from 15 s (20 atoms, 30 k-points) to 8.6 min (80 atoms, 35 k-points, cell with vacuum) on 16 vCPUs (Intel Xeon), summing to 74 min.", "HSE06 single point, 6 runs (cell with vacuum): from 14 s (10 atoms, 12 k-points) to 22 min (60 atoms, 6 k-points) on 16 vCPUs (Intel Xeon), summing to 39 min.", "r²SCAN+rVV10 relaxation in a fixed cell, 12 runs (cell with vacuum): from 24 s (20 atoms, 24 k-points, 5 steps) to 38 min (80 atoms, 20 k-points, 20 steps) on 16 vCPUs (Intel Xeon), summing to 85 min.", "r²SCAN+rVV10 single point with band energies (10 atoms, 25 k-points, bands at 1 k-point): 6 s on 4 vCPUs (Intel Xeon 6975P-C).", "Together these used 62 vCPU-hours.", "These runs were for 7 cuts of its faces together."]}}